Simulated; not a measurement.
{"formula": "Ge", "space_group": "Fd-3m", "property": "infrared spectrum", "method": {"name": "r²SCAN, from the harmonic vibrations at Γ and the Born charges", "program": "dft", "known_error": "In our tests of r²SCAN on 200 measured infrared and Raman lines of 41 crystals, half of the frequencies were within 1.6% and nine in ten within 7%, soft ones worst, but no intensity was compared with a measurement."}, "caution": "The crystal's structure or ground state is in some doubt; see the notes after the results.", "values": {"infrared_active_lines": 0, "strongest_line_cm-1": null, "its_intensity_km_per_mol": null, "total_intensity_km_per_mol": 0.0, "highest_polar_longitudinal_frequency_cm-1": null, "lines": [{"frequency_cm-1": 297, "symmetry": "T2g", "relative_intensity": null, "raman_active": true}]}, "structure": {"origin_choice": 2, "cell": {"a": 5.673}, "sites": [["Ge", "8a", 0.125, 0.125, 0.125]], "relaxed_in": "r²SCAN", "starting_structure": "a measured one from the Crystallography Open Database"}, "measured": ["The measured highest Raman-active phonon that isn't an LO mode is 300 cm⁻¹, at room temperature, by Raman spectroscopy, on intrinsic Ge (Prucnal et al., Materials, 2020).", "A measured frequency includes anharmonicity, which a harmonic one leaves out, and a mode that the measurement doesn't see can lie higher."], "ground_state": {"method": "r²SCAN", "program": "dft", "energy_above_hull_meV_per_atom": 0, "magnetic_order": "none"}, "notes_on_the_results": {"notes": ["By symmetry, the optical modes are T2g, seen in Raman spectra alone.", "No line absorbs infrared light.", "The lines are at their harmonic, transverse frequencies. Stability away from Γ wasn't calculated. Intensities are areas, averaged over directions and for a mole of the formula as it's written. A relative one has the largest as 100, and is null where symmetry forbids the line.", "The remaining notes are on the crystal's structure and ground state.", "In r²SCAN, a gap as narrow as this crystal's is often half the real one, or less."]}, "run_times": {"this_property": ["r²SCAN DFPT Γ-point phonons, permittivity and Born charges with their ground state (2 atoms, 9×9×9 k-mesh, 12×12×12 k-mesh for the field's response in a reduced basis): 41 s on 4 vCPUs (Intel Xeon)."]}}